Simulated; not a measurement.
{"formula": "Ca3Mg3In2", "space_group": "P-62m", "property": "magnetic ground state among collinear orders", "method": {"name": "r²SCAN", "program": "dft", "known_error": "On metals with no moment on V to Ni or in an f shell in our tests, it told rightly whether a magnet has a net moment or is an antiferromagnet in 4 of 7, gave moments to 7 of 18 that have no magnetic order, and made weak magnets' moments several times too large. Its competing phases and elements may have used any of our builds. Put on one zero, their energies agreed within 0.13 meV per atom in nine of ten, but about one magnetic run in fifty ended in another state."}, "notes": ["The polarisation is averaged over about 0.1 eV."], "caution": "Some of these results are doubtful; see the notes after them.", "structure": {"cell": {"a": 7.879, "c": 4.399}, "sites": [["Ca", "3f", 0.4035, 0, 0], ["Mg", "3g", 0.7631, 0, 0.5], ["In", "2d", "1/3", "2/3", 0.5]], "relaxed_in": "r²SCAN", "starting_structure": "a calculated one from the Alexandria database"}, "values": {"magnetic_order": "ferromagnetic", "kind_of_order_is_decided_in_this_method": false, "net_moment_μB_per_formula_unit": 0.38, "magnetisation_T": 0.019, "spin_polarisation_at_fermi_level_percent": 17, "list_of_orders": [{"order": "parallel spins", "energy_meV_per_magnetic_atom": 0}, {"order": "no moments", "energy_meV_per_magnetic_atom": 1.6}]}, "ground_state": {"method": "r²SCAN", "program": "dft", "energy_above_hull_meV_per_atom": 99}, "notes_on_the_results": {"notes": ["By their coarse meshes of k-points, the list's energies can be several meV off.", "The magnetic order is undecided, since the lowest states are too close to rank with confidence. One of them has no moments, and the values are for another. The moment lies between the atoms. DFT often gives a metal weak moments that the real one lacks, so this one's may not be real.", "This is the lowest state found from seven collinear starts. The list's distances and energies, per Ca or Mg or In atom, are from rougher runs with fewer k-points, on the structure to which parallel spins first relaxed. With the two compared states relaxed and with the full k-points, the best other state lies 2.0 meV per Ca or Mg or In atom higher."]}}